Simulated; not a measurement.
{"formula": "RbPuH2Cl8", "space_group": "P-1", "property": "band gap", "method": {"name": "HSE06, without phonons or spin–orbit coupling", "program": "dft", "known_error": "We have no test on such magnets, and in our tests on four magnetic dioxides of actinides HSE06 missed the measured gap by 0.3 eV on average."}, "notes": ["Spin–orbit coupling, which is left out, splits a partly filled f shell, and may change this gap markedly.", "Coordinates of k are in the reciprocal axes of the conventional cell.", "The remaining notes are on the crystal's structure and ground state.", "A partly filled 5f shell has several states in r²SCAN, and a calculation can end in one that is up to 0.1 eV per atom above the lowest, with another gap and another ranking of the magnetic orders.", "r²SCAN puts the filled 5f levels of plutonium too high and the empty ones too low, so the real gap may be much wider than r²SCAN's, as it was by 1.5 to 2 eV in our tests of three dioxides.", "r²SCAN+rVV10 can choose the wrong magnetic order, or give one to a crystal that really has none."], "caution": "The crystal's structure or ground state is in some doubt; see the notes after the results.", "structure": {"cell": {"a": 6.322, "b": 6.216, "c": 9.107, "alpha": 79.25, "beta": 74.7, "gamma": 77.95}, "sites": [["Rb", "1a", 0, 0, 0], ["Pu", "1b", 0, 0, 0.5], ["H", "2i", 0.3014, 0.5297, 0.7308], ["Cl", "2i", 0.2545, 0.0866, 0.6425], ["Cl", "2i", 0.2438, 0.6314, 0.4713], ["Cl", "2i", 0.2255, 0.1632, 0.2466], ["Cl", "2i", 0.2978, 0.4818, 0.8763]], "relaxed_in": "r²SCAN+rVV10", "starting_structure": "a calculated one from the Alexandria database"}, "values": {"band_gap_eV": 2.21, "gap_type": "direct", "valence_top_at": "zone-boundary point k = (0.5, 0, 0)", "conduction_bottom_at": "zone-boundary point k = (0.5, 0, 0)", "least_direct_gap_eV": 2.21, "band_gap_with_spin_orbit_eV": null}, "ground_state": {"method": "r²SCAN+rVV10", "program": "dft", "energy_above_hull_meV_per_atom": 45, "band_gap_eV": 1.14, "band_gap_with_spin_orbit_eV": 1.17, "magnetic_order": "ferromagnetic", "kind_of_order_is_decided_in_this_method": false}, "notes_on_the_results": {"notes": ["Both edges belong to the majority spin.", "The conduction bands are as low at the zone-boundary point k = (0.5, 0, 0.5), to within 0.01 eV.", "HSE06 with spin–orbit coupling isn't set up here for magnets. The change that the coupling makes in r²SCAN+rVV10 would leave a gap of 2.24 eV, but what it does to this partly filled shell there needn't hold in HSE06.", "The remaining notes are on the crystal's structure and ground state.", "The crystal's relaxation moved far from the starting structure.", "The ground state's moments on plutonium are the spins alone, without the orbital moments that spin–orbit coupling brings. The real moments on plutonium, and their order, may be quite different, or they may vanish.", "The magnetic order is undecided, since the lowest states are too close to rank with confidence.", "The gap depends on the order: in r²SCAN+rVV10 and on the same k-points, another state, with opposed spins and no net moment, has a gap that is 0.10 eV wider."]}, "run_times": {"this_property": ["HSE06 single point with band energies, 2 runs (12 atoms, 24 k-points, bands at 5 k-points, spin-polarised): 6.0 to 8.5 min each on 16 vCPUs (Intel Xeon).", "PBEsol+U single point, 2 runs (12 atoms, 12 k-points, spin-polarised): 21 to 86 s each on 4 vCPUs (Intel Xeon).", "PBEsol+U search for the lowest filling of the orbitals (12 atoms, 12 k-points, spin-polarised, light settings): 2.3 min on 4 vCPUs (Intel Xeon).", "Together these used 4.1 vCPU-hours."]}}